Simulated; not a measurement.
{"formula": "ZnS", "space_group": "P3m1", "property": "surface energy and band edges", "of": {"face": "(1 1 -2 2)", "terminations": ["S, with Zn at 0.12 Å beneath it as cut", "Zn, with S at 0.12 Å beneath it as cut"]}, "method": {"name": "r²SCAN on a slab", "program": "dft"}, "notes": ["The cut breaks 10.8 Zn–S (2.33 Å) bonds per nm², for the two new faces together.", "The slab's two sides differ, so its energy and stress are their means, and any pair of numbers is in the order of the terminations.", "The slab is bare and stoichiometric. A learned potential (PET-OMat) chose its cut.", "The remaining notes are on the crystal's structure and ground state.", "The gap in r²SCAN is typically 20 to 30% too narrow, by our tests."], "caution": "Some of these results are doubtful; see the notes after them.", "values": {"mean_surface_energy_J_per_m2": null, "ionisation_energy_eV": null, "electron_affinity_eV": null}, "structure": {"cell": {"a": 3.809, "c": 24.933}, "sites": [["Zn", "1a", 0, 0, 0], ["Zn", "1a", 0, 0, 0.2502], ["Zn", "1a", 0, 0, 0.5004], ["Zn", "1b", "1/3", "2/3", 0.125], ["Zn", "1b", "1/3", "2/3", 0.3754], ["Zn", "1b", "1/3", "2/3", 0.7502], ["Zn", "1c", "2/3", "1/3", 0.6252], ["Zn", "1c", "2/3", "1/3", 0.8752], ["S", "1a", 0, 0, 0.0936], ["S", "1a", 0, 0, 0.3439], ["S", "1a", 0, 0, 0.594], ["S", "1b", "1/3", "2/3", 0.2187], ["S", "1b", "1/3", "2/3", 0.4691], ["S", "1b", "1/3", "2/3", 0.8439], ["S", "1c", "2/3", "1/3", 0.7188], ["S", "1c", "2/3", "1/3", 0.9688]], "relaxed_in": "r²SCAN", "starting_structure": "a calculated one from the Materials Project", "slab": {"atoms": 144, "thickness_A": 16.9, "surface_cell": {"a": 6.6, "b": 25.22, "gamma": 90.0}}}, "ground_state": {"method": "r²SCAN", "program": "dft", "energy_above_hull_meV_per_atom": 0, "magnetic_order": "none"}, "notes_on_the_results": {"notes": ["As cut, the slab has an electric field inside, from a polar cut or from charge that passes between its sides, and it wasn't relaxed. Another termination of this face needn't have one. Such a field tilts a slab's levels, and makes its energy depend on its thickness. So its figures are unreliable, and none is given as a value."], "on_the_method": {"known_error": "None applies, since it gives no value."}}, "run_times": {"this_property": ["The learned potential PET-OMat, first guess at the structure, which DFT may not use (16 atoms): 10 s on 4 vCPUs (AMD EPYC).", "The learned potential PET-OMat, screening and relaxations of candidate slabs, 5 runs: from 40 s (at most 128 atoms, 1 face) to 6.7 min (at most 128 atoms, 14 faces) on 16 vCPUs, summing to 12 min.", "r²SCAN relaxation in a fixed cell, 7 runs (cell with vacuum): from 31 s (96 atoms, 3 k-points, 3 steps) to 3.0 min (96 atoms, 20 k-points, 3 steps) on 16 vCPUs (AMD EPYC), summing to 9.0 min.", "r²SCAN single point, 22 runs: from 22 s (96 atoms, 2 k-points, cell with vacuum) to 21 min (144 atoms, 27 k-points, cell with vacuum) on 16 vCPUs, summing to 94 min.", "r²SCAN single point, 5 runs (16 atoms): from 19 s (48 k-points) to 66 s (176 k-points) on 4 vCPUs (AMD EPYC), summing to 2.6 min.", "r²SCAN single point with band energies, 3 runs (cell with vacuum): from 3.5 min (96 atoms, 16 k-points, bands at 15 k-points) to 5.5 min (96 atoms, 45 k-points, bands at 15 k-points) on 16 vCPUs (AMD EPYC), summing to 14 min.", "r²SCAN single point with band energies (16 atoms, 36 k-points, bands at 1 k-point): 10 s on 4 vCPUs (AMD EPYC).", "HSE06 single point, 4 runs: from 18 s (16 atoms, 36 k-points) to 4.4 min (64 atoms, 6 k-points, cell with vacuum) on 16 vCPUs (AMD EPYC), summing to 10 min.", "Together these used 37 vCPU-hours.", "These runs were for 7 cuts of its faces together."]}}